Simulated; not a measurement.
{"formula": "AgCo2Te4", "space_group": "Fd-3m", "property": "electric field gradients and quadrupole couplings", "method": {"name": "r²SCAN", "program": "dft", "known_error": "In our tests on 74 crystals, 83 quadrupole couplings of various elements lay typically 10% from the measured ones, and within 25% four times in five, though small ones can be far off."}, "notes": ["The gradients are for atoms at rest. Vzz is the tensor's principal value of largest size. A coupling is the size of eQVzz/h, for the isotope's tabulated quadrupole moment Q (Stone, IAEA, INDC(NDS)-0833, 2021).", "Spin–orbit coupling is left out, which can move the gradients at and beside Te. In our tests it moved some heavy elements' by next to nothing, and Bi's in Bi₂Se₃ by over half.", "The remaining notes are on the crystal's structure and ground state.", "r²SCAN puts the magnetic metals Cr, Fe and Co too low in energy beside many of their compounds, so this crystal's energy above the hull may be too high."], "caution": "Some of these results are doubtful; see the notes after them.", "values": {"sites": {"Ag": {"Vzz_1e21_V_per_m2": 0.0}, "Co": {"Vzz_1e21_V_per_m2": -0.7, "asymmetry": 0.0, "Vzz_axis": "along ⟨111⟩", "isotope": "59Co", "quadrupole_coupling_size_MHz": 7.13, "highest_NQR_line_MHz": 1.53}, "Te": {"Vzz_1e21_V_per_m2": 5.28, "asymmetry": 0.0}}}, "structure": {"origin_choice": 2, "cell": {"a": 10.962}, "sites": [["Ag", "8a", 0.125, 0.125, 0.125], ["Co", "16d", 0.5, 0.5, 0.5], ["Te", "32e", 0.267, 0.267, 0.267]], "relaxed_in": "r²SCAN", "starting_structure": "a calculated one, made by putting other elements into a structure from the Materials Project or the Crystallography Open Database and relaxing it with the learned potential PET-OMat"}, "ground_state": {"method": "r²SCAN", "program": "dft", "energy_above_hull_meV_per_atom": 10, "magnetic_order": "none"}, "notes_on_the_results": {"notes": ["Among the atoms of Co, Vzz lies along 4 different directions.", "By Löwdin's projections, Co's d orbitals hold 7.98 electrons, and dxy + dx²−y² − (dxz + dyz)/2 − dz² is +0.01, with z along the axis of Vzz. These counts move charge from anions to cations, so they compare only between sites with like neighbours, and to about 0.03 electron. A positive imbalance makes Vzz more positive, but uneven p orbitals, which aren't counted, often outweigh it.", "At Te, a coarser mesh of k-points may change the gradient by up to a quarter, or by 0.04 × 10²¹ V/m² where it is small."]}, "run_times": {"this_property": ["r²SCAN single point with electric field gradients, 2 runs (14 atoms): 19 s (7×7×7 k-mesh) and 24 s (8×8×8 k-mesh) on 4 vCPUs (AMD EPYC).", "r²SCAN single point (14 atoms, 7×7×7 k-mesh): 27 s on 4 vCPUs (AMD EPYC).", "Together these used 4.7 vCPU-minutes."]}}